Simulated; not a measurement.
{"formula": "NiNbO4", "space_group": "I4_1md", "property": "effective masses", "method": {"name": "r²SCAN+U without spin–orbit coupling or phonons, as the bare bands' conductivity masses, averaged over each edge's carriers at 300 K", "program": "The DFT code and BoltzTraP2 26.3.1"}, "notes": ["A carrier's mass is the harmonic mean over directions.", "The distance to the next band is the least at one k-point, among the states within 0.1 eV of the edge.", "A density-of-states mass is that of one band with both spins which would hold as many carriers.", "The moments are held in their order, which a real crystal may have lost at 300 K. Another order, even of nearly the same energy, can halve or double a heavy mass.", "These masses can depend strongly on the U, and with the same U two codes differed by a quarter in one of our tests. Real carriers in such a crystal may hop as small polarons, which are left out.", "Coordinates of k are in the reciprocal axes of the conventional cell.", "The remaining notes are on the crystal's structure and ground state.", "In our tests on oxides, the gap in r²SCAN with a U missed measured ones by 0.5 eV on average, and was about as often too wide as too narrow.", "r²SCAN+U can choose the wrong magnetic order, or give one to a crystal that really has none."], "caution": "Some of these results are doubtful; see the notes after them.", "values": {"electron_mass_mₑ": 5.9, "electron_masses_by_direction_mₑ": {"in the ab plane": 8.2, "along c": 3.8}, "electron_density_of_states_mass_mₑ": 9.1, "effective_density_of_conduction_states_at_300_K_per_cm3": 6.9e+20, "conduction_bottom_at": "near k = (0.33, 0.33, 0.5)", "distance_to_the_next_conduction_band_of_its_spin_eV": 0.0, "distance_to_the_conduction_bottom_of_the_other_spin_eV": 1.59, "hole_mass_mₑ": 2.1, "hole_masses_by_direction_mₑ": {"in the ab plane": 2.0, "along c": 2.3}, "hole_density_of_states_mass_mₑ": 1.6, "effective_density_of_valence_states_at_300_K_per_cm3": 4.8e+19, "valence_top_at": "Γ", "distance_to_the_next_valence_band_of_its_spin_eV": 0.29, "distance_to_the_valence_top_of_the_other_spin_eV": 0.03}, "structure": {"cell": {"a": 6.622, "c": 5.869}, "sites": [["Ni", "4a", 0, 0, 0], ["Nb", "4a", 0, 0, 0.4952], ["O", "8b", 0, 0.1899, 0.2461], ["O", "8b", 0, 0.1967, 0.7572]], "relaxed_in": "r²SCAN+U (U = 2.4 eV on Ni)", "starting_structure": "a calculated one from the Alexandria database"}, "ground_state": {"method": "r²SCAN+U", "program": "dft", "energy_above_hull_meV_per_atom": 110, "magnetic_order": "ferromagnetic"}, "notes_on_the_results": {"notes": ["HSE06 puts the conduction bottom at zone-boundary point k = (0.5, 0, 0.5), so the electrons' masses may differ from these.", "HSE06 puts the valence top at zone-boundary point k = (0.5, 0, 0.5), so the holes' masses may differ from these.", "The gap of these bands, 0.85 eV, is well under HSE06's, 2.15, but HSE06 can overstate the gaps of such compounds, so either may be the nearer.", "The remaining notes are on the crystal's structure and ground state.", "Another structure of this formula, one built by analogy with a form of FeNbO₄, in space group C2/m, lies 5 meV per atom below the crystal."], "on_the_method": {"known_error": "We have no test on magnets or on bands as narrow as its electrons', whose masses depend strongly on the functional and the U, and whose real carriers often hop as small polarons."}}, "run_times": {"this_property": ["r²SCAN+U single point with band energies, 5 runs (12 atoms, 384 k-points, spin-polarised): from 15 s (bands at 59 k-points) to 42 s (bands at 320 k-points) on 16 vCPUs (AMD EPYC), summing to 2.3 min.", "r²SCAN+U single point with band energies (12 atoms, 384 k-points, bands at 1 k-point, spin-polarised): 26 s on 4 vCPUs (AMD EPYC).", "BoltzTraP2, band interpolation and Boltzmann transport (12 atoms, 7 bands, 365 irreducible k-points): 10 s on 4 vCPUs (Intel Xeon).", "Together these used 40 vCPU-minutes."]}}